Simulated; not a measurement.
{"formula": "NaCd2Zn2P3", "space_group": "R-3m", "property": "phonon spectrum", "method": {"name": "harmonic phonons by finite displacements in r²SCAN", "program": "The DFT code for the forces and phonopy 4.13 for the interpolation, with our own scripts for the force constants and sums", "known_error": "In our tests of r²SCAN on insulators without moments, the highest optical frequency at Γ, without any longitudinal shift, was typically 1.3% from the measured one (91 crystals) and the entropy at 298 K 1.2% (62), with nine in ten within about 6 and 4%, but one soft polar mode was 30% too low."}, "notes": ["The force constants are from frozen waves at 4 distinct wavevectors, on a superlattice that is at least 8 Å across.", "The LO–TO splitting is from Born charges and ε∞ found by perturbation theory with r²SCAN.", "The optical frequencies at Γ are without the shift of the longitudinal modes.", "On a superlattice under 10 Å across the displacements may be off by 5% or more, since it has few of the long waves on which they rest.", "The sums over the modes are given whether or not the crystal survives to each temperature, and leave out anharmonicity and thermal expansion.", "An instability between the calculated wavevectors could be missed, as could a weak one to a uniform strain.", "The Debye temperature is that of a Debye spectrum with the same mean frequency, and can lie far from the usual one, which rests on the sound waves.", "The dispersion's lines are in the reciprocal axes of the conventional cell, and run from Γ up to the wave that doubles the primitive cell. A point with * is interpolated, which is least sure for the lowest branches, and can make a real mode imaginary. At ζ = 0 the longitudinal modes have their shift for that direction. On a superlattice under 10 Å across, a low mode with * can be off by half or more, as one was in our test of HfVGe.", "Wavevectors q are in the reciprocal axes of the conventional cell."], "structure": {"cell": {"a": 4.065, "c": 35.03}, "sites": [["Na", "3a", 0, 0, 0], ["Cd", "6c", 0, 0, 0.2023], ["Zn", "6c", 0, 0, 0.396], ["P", "3b", 0, 0, 0.5], ["P", "6c", 0, 0, 0.2765]], "relaxed_in": "r²SCAN", "starting_structure": "a calculated one, made by putting other elements into a structure from the Materials Project or the Crystallography Open Database and relaxing it with the learned potential PET-OMat"}, "values": {"has_imaginary_modes": false, "highest_frequency_cm-1": 350, "optical_frequencies_at_gamma_cm-1": [37, 37, 57, 57, 74, 74, 93, 93, 124, 135, 135, 176, 206, 206, 214, 248, 267, 318, 318, 319, 319], "highest_longitudinal_frequency_at_gamma_cm-1": 350, "frequencies_at_zone_boundary_cm-1": {"q = (0, 0, 3/2)": [21, 21, 31, 31, 43, 56, 56, 59, 84, 93, 93, 120, 135, 135, 190, 206, 206, 240, 267, 275, 318, 318, 319, 319], "q = (0, 1/2, 1)": [39, 41, 59, 82, 83, 90, 90, 92, 102, 132, 132, 139, 158, 177, 193, 201, 229, 234, 239, 306, 328, 330, 336, 336], "q = (1/2, 0, 1/2)": [40, 41, 65, 70, 83, 89, 93, 100, 100, 127, 132, 140, 159, 177, 189, 207, 229, 231, 241, 305, 328, 330, 336, 336]}, "dispersion_cm-1": {"(ζ, 0, 0)": {"ζ = 0": [0, 0, 0, 37, 38, 57, 57, 74, 74, 93, 93, 124, 135, 138, 176, 206, 214, 242, 248, 267, 318, 319, 319, 350], "ζ = 3/8*": [42, 44, 59, 79, 80, 85, 89, 90, 103, 122, 131, 140, 157, 175, 186, 194, 226, 230, 240, 301, 327, 328, 336, 341], "ζ = 3/4*": [43, 46, 52, 69, 72, 77, 81, 88, 100, 112, 128, 132, 141, 150, 174, 197, 219, 230, 244, 288, 323, 324, 336, 344], "ζ = 9/8*": [32, 33, 39, 47, 64, 70, 71, 86, 87, 88, 99, 112, 134, 141, 176, 210, 216, 231, 251, 273, 319, 320, 328, 342], "ζ = 3/2": [39, 41, 59, 82, 83, 90, 90, 92, 102, 132, 132, 139, 158, 177, 193, 201, 229, 234, 239, 306, 328, 330, 336, 336]}, "(ζ, ζ, 0)": {"ζ = 0": [0, 0, 0, 37, 38, 57, 57, 74, 74, 93, 93, 124, 135, 138, 176, 206, 214, 242, 248, 267, 318, 319, 319, 350], "ζ = 1/6*": [41, 52, 60, 71, 79, 83, 93, 94, 101, 112, 127, 141, 144, 154, 175, 192, 227, 229, 241, 289, 325, 325, 335, 344], "ζ = 1/4*": [41, 58, 72, 82, 83, 89, 93, 118, 119, 120, 134, 148, 150, 181, 182, 186, 232, 237, 248, 290, 324, 324, 340, 342], "ζ = 1/3*": [39, 69, 69, 83, 86, 87, 94, 118, 131, 136, 142, 143, 155, 177, 186, 186, 235, 235, 273, 273, 320, 320, 344, 344], "ζ = 1/2": [39, 41, 59, 82, 83, 90, 90, 92, 102, 132, 132, 139, 158, 177, 193, 201, 229, 234, 239, 306, 328, 330, 336, 336]}, "(0, 0, ζ)": {"ζ = 0": [0, 0, 0, 37, 37, 57, 57, 74, 83, 93, 93, 124, 135, 135, 186, 206, 206, 241, 267, 274, 318, 318, 319, 319], "ζ = 3/8*": [7, 7, 13, 36, 36, 57, 57, 72, 83, 93, 93, 123, 135, 135, 187, 206, 206, 241, 267, 274, 318, 318, 319, 319], "ζ = 3/4*": [14, 14, 26, 35, 35, 56, 56, 69, 84, 93, 93, 122, 135, 135, 188, 206, 206, 240, 267, 274, 318, 318, 318, 318], "ζ = 9/8*": [19, 19, 33, 33, 37, 56, 56, 63, 84, 93, 93, 121, 135, 135, 189, 206, 206, 240, 267, 275, 318, 318, 318, 318], "ζ = 3/2": [21, 21, 31, 31, 43, 56, 56, 59, 84, 93, 93, 120, 135, 135, 190, 206, 206, 240, 267, 275, 318, 318, 319, 319]}}, "density_of_states": {"bin_width_cm-1": 20, "percent_of_modes": [0, 2, 8, 9, 14, 7, 9, 7, 4, 6, 2, 8, 3, 1, 3, 1, 12, 4]}, "mean_frequency_cm-1": 169, "mean_frequency_by_element_cm-1": {"Na": 144, "Cd": 91, "Zn": 139, "P": 250}, "debye_temperature_of_the_mean_frequency_K": 325, "widest_gap_cm-1": 12, "branch_groups": [{"branches": 20, "range_cm-1": [0, 306], "kinetic_energy_percent": {"Cd": 30, "P": 28, "Zn": 27, "Na": 15}}, {"branches": 4, "range_cm-1": [318, 350], "kinetic_energy_percent": {"P": 83, "Zn": 17}}], "zero_point_energy_meV_per_atom": 31.5, "vibrational_free_energy_meV_per_atom": {"50 K": 31, "100 K": 26, "200 K": 5, "298 K": -27, "600 K": -167, "1000 K": -412}, "vibrational_entropy_J_per_K_mol_atoms": {"50 K": 5.0, "100 K": 13.4, "200 K": 26.5, "298 K": 35.5, "600 K": 52.3, "1000 K": 64.9}, "isochoric_heat_capacity_J_per_K_mol_atoms": {"50 K": 8.5, "100 K": 15.8, "200 K": 21.5, "298 K": 23.2, "600 K": 24.5, "1000 K": 24.8}, "isochoric_specific_heat_at_298_K_J_per_g_K": 0.394, "mean_on_site_force_constant_N_per_m": {"Na": 29, "Cd": 74, "Zn": 100, "P": 127}, "rms_displacement_along_one_axis_at_298_K_Å": {"Na": 0.141, "Cd": 0.127, "Zn": 0.114, "P": 0.109}, "rms_displacement_along_one_axis_at_0_K_Å": {"Na": 0.074, "Cd": 0.046, "Zn": 0.05, "P": 0.054}, "rms_displacement_by_axis_at_298_K_Å": {"Na": {"c": 0.131, "perpendicular to c": 0.145}, "Cd": {"c": 0.119, "perpendicular to c": 0.13}, "Zn": {"c": 0.139, "perpendicular to c": 0.099}, "P": {"c": 0.128, "perpendicular to c": 0.098}}}, "ground_state": {"method": "r²SCAN", "program": "dft", "energy_above_hull_meV_per_atom": 0, "magnetic_order": "none"}, "notes_on_the_results": {"notes": ["The zone's boundary is listed only where a wave doubles the cell. The softest mode there has 84% of its kinetic energy on Cd and 12% on P, and moves the atoms mostly perpendicular to c. Cd moves furthest.", "The remaining notes are on the crystal's structure and ground state.", "At its size, the gap in r²SCAN is typically 20 to 40% too narrow, by our tests, and can be under half the real one."]}, "run_times": {"this_property": ["r²SCAN single point (8 atoms, 392 k-points): 20 s on 4 vCPUs (Intel Xeon).", "r²SCAN single point, 33 runs: from 15 s to 63 s (both of those: 8 atoms, 392 k-points) on 16 vCPUs (Intel Xeon), summing to 18 min.", "r²SCAN DFPT permittivity and Born charges with their ground state (8 atoms, 169 k-points, 968-point k-mesh for the density and further k-points of its own for the field's response): 69 s on 16 vCPUs (Intel Xeon).", "phonopy, phonon spectrum and thermal properties from given force constants (8 atoms): 2 s on 4 vCPUs (Intel Xeon).", "phonopy, phonon density of states from given force constants (8 atoms): 2 s on 4 vCPUs (Intel Xeon).", "phonopy, phonon dispersion from given force constants (8 atoms): 2 s on 4 vCPUs (Intel Xeon).", "Together these used 5.2 vCPU-hours."]}}